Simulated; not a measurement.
{"formula": "TiAl3", "space_group": "Pm-3m", "property": "orbital make-up of the electronic states", "method": {"name": "r²SCAN, with Löwdin's projections of the states", "program": "our DFT code", "known_error": "In our tests on 61 crystals, our DFT code and VASP agreed within 0.05 eV on a centre and 1 point on a share nine times in ten, but another choice of orbitals often changes a share by 10 to 60% of itself, and typically moves a centre by 0.1 eV, or by 0.3 for an early metal's d and 0.7 for a metal's p."}, "notes": ["Our DFT code projects the states on free atoms' orbitals, made orthogonal by Löwdin's method, and our own script averages over energy, so counts and shares are approximate.", "A shell's centre is the mean energy of the middle 80% of its filled states, over all its element's atoms, and its marks are the means around their 10% and 90% points. Its count includes its share of the bonds, so a formally empty shell has one too.", "Energies are from the Fermi level, and states are counted down to −17 eV. A shell may have gaps between its marks, so its centre is a mean and needn't be a level. Weight in a distant band can pull a mark far out, and the centre too.", "Densities of states are of both spins, and are converged to about 5%, except beside narrow peaks and in dips. Those at the Fermi level are averaged over about 0.1 eV, so beside a steep edge they take in its tail.", "The rest of the states lies in shells that aren't named, such as most elements' outer s, or in no orbital, as between the atoms. Most metals' empty p shells aren't projected on, so their neighbours' counts and shares take in part of that weight."], "caution": "The crystal's structure or ground state is in some doubt; see the notes after the results.", "values": {"filled_shells": {"Ti 3d": {"electrons_per_atom": 3.2, "centre_eV": -2.14, "lower_mark_eV": -5.0, "upper_mark_eV": -0.3}, "Al 3p": {"electrons_per_atom": 2.2, "centre_eV": -4.29, "lower_mark_eV": -8.5, "upper_mark_eV": -1.5}}, "states_at_the_fermi_level_per_eV_per_atom": 0.55, "mean_states_per_eV_per_atom_in_ranges_from_the_fermi_level": {"−1.5 to 0 eV": 0.34, "−0.3 to 0 eV": 0.45, "0 to 0.3 eV": 0.67, "0 to 1.5 eV": 0.84}, "shares_at_the_fermi_level_percent": {"Ti 3d": 61, "Al 3p": 23, "the rest": 16}, "states_at_the_fermi_level_per_eV_per_atom_of_its_element": {"Ti 3d": 1.36, "Al 3p": 0.17}}, "structure": {"cell": {"a": 3.956}, "sites": [["Ti", "1a", 0, 0, 0], ["Al", "3c", 0, 0.5, 0.5]], "relaxed_in": "r²SCAN", "starting_structure": "a calculated one from the Materials Cloud three-dimensional crystals database, as copied in the data set Massive Atomic Diversity"}, "ground_state": {"method": "r²SCAN", "program": "our DFT code", "energy_above_hull_meV_per_atom": 33, "magnetic_order": "none"}, "notes_on_the_results": {"notes": ["Within 1.5 eV of the Fermi level the density of states, per eV and atom and averaged over about 0.1 eV, is highest (1.35) at +1.25 eV. Within 1.5 eV of the Fermi level it is lowest (0.22) at −0.45 eV.", "The remaining notes are on the crystal's structure and ground state.", "The crystal lies 33 meV per atom above another structure of this formula, in space group I4/mmm."]}, "run_times": {"this_property": ["Our DFT code, r²SCAN single point with density of states (4 atoms, 9×9×9 k-mesh, 17×17×17 k-mesh for the density of states): 8 s on 4 vCPUs (Intel Xeon)."]}}